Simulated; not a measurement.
{"formula": "Mn2Al3Si2", "space_group": "Cm", "property": "relaxed structure and formation energy", "method": {"name": "r²SCAN", "program": "dft", "known_error": "On magnetic metals in our tests, it missed measured formation enthalpies by 0.08 eV per atom and volumes by 2% on average. Its competing phases and elements may have used one too. Put on one zero, their energies agreed within 0.13 meV per atom in nine of ten, but about one magnetic run in fifty ended in another state."}, "notes": ["A learned potential took the relaxation's first steps, and DFT finished it. No distortion of lower symmetry was looked for, except any that an order of spins or orbitals brings, so the crystal may be unstable against one.", "The hull is built from a list of measured and predicted phases of these elements, in the same method. Most of those were relaxed by a learned potential and then loosely by DFT, which in a few left the potential's cell as it was.", "In our tests the cohesive energies of 22 transition metals missed by 0.4 eV per atom on average, and a compound carries its elements' errors in proportion.", "The states at the Fermi level are averaged over about 0.1 eV.", "A label such as Mn1 counts that element's sites, in the structure's order.", "The formation energy is relative to antiferromagnetic δ-Mn (lower in r²SCAN than its usual form), fcc Al and diamond Si.", "Our list of phases has no other structure of this formula, so none was compared."], "caution": "Some of these results are doubtful; see the notes after them.", "values": {"formation_energy_eV_per_atom": -0.148, "energy_above_hull_meV_per_atom": 130, "cohesive_energy_eV_per_atom": 3.94, "band_gap_eV": 0.0, "states_at_fermi_level_per_eV_per_atom": 0.28, "unenhanced_sommerfeld_coefficient_mJ_per_K2_per_mol_of_atoms": 0.67, "density_g_per_cm3": 4.45, "volume_Å3_per_atom": 13.17, "magnetic_order": "antiferromagnetic", "kind_of_order_is_decided_in_this_method": true, "net_moment_μB_per_formula_unit": 0.0, "dimensions_of_bonding": 3, "is_polar": true, "nearest_neighbours_Å": {"Mn–Si": 2.36, "Al–Si": 2.5, "Mn–Al": 2.5, "Al–Al": 2.52}, "neighbours": {"Mn1": "5 Si (2 at 2.43, 2 at 2.45 and 1 at 2.61 Å), 5 Al (2 at 2.50, 1 at 2.53 and 2 at 2.72 Å) and 3 Mn (1 at 2.88 and 2 at 3.02 Å)", "Mn2": "5 Si (2 at 2.36, 2 at 2.42 and 1 at 2.57 Å), 4 Al (2 at 2.51, 1 at 2.55 and 1 at 2.64 Å) and 3 Mn (1 at 2.88 and 2 at 3.02 Å)", "Al1": "3 Mn (2 at 2.51 and 1 at 2.64 Å), 2 Si at 2.55 Å and 6 Al at 2.75 to 3.02 Å [1 more Si at 3.00 Å]", "Al2": "2 Si at 2.50 Å, 3 Mn (2 at 2.50 and 1 at 2.53 Å) and 6 Al (1 at 2.52, 3 at 2.78 and 2 at 3.02 Å) [1 more Si at 2.99 Å]", "Al3": "8 Al at 2.52 to 3.02 Å and 3 Mn (1 at 2.55 and 2 at 2.72 Å)", "Si1 and Si2": "5 Mn at 2.36 to 2.61 Å, 3 Si at 2.43 to 2.53 Å and 2 Al at 2.50 to 2.55 Å"}, "lowest_mixture_of_other_formulas": [{"formula": "MnAlSi", "space_group": "P4/nmm", "share_of_atoms": 0.643, "formation_energy_eV_per_atom": -0.319, "structure_is_from": "our own calculations"}, {"formula": "Mn3Al9Si", "space_group": "P6_3/mmc", "share_of_atoms": 0.309, "formation_energy_eV_per_atom": -0.234, "structure_is_from": "the Materials Project"}, {"formula": "Si", "share_of_atoms": 0.048}], "energy_above_that_mixture_meV_per_atom": 130}, "structure": {"cell": {"a": 8.225, "b": 3.015, "c": 8.224, "beta": 115.28}, "sites": [["Mn", "2a", 0, 0, 0], ["Mn", "2a", 0.2867, 0, 0.3581], ["Al", "2a", 0.0542, 0, 0.501], ["Al", "2a", 0.2314, 0, 0.8737], ["Al", "2a", 0.4214, 0, 0.7005], ["Si", "2a", 0.5326, 0, 0.2431], ["Si", "2a", 0.7586, 0, 0.127]], "relaxed_in": "r²SCAN", "before_relaxation": {"source": "a calculated one from the Alexandria database", "space_group": "Cm", "cell": {"a": 8.281, "b": 3.018, "c": 8.289, "beta": 115.19}, "sites": [["Mn", "2a", 0, 0, 0], ["Mn", "2a", 0.2853, 0, 0.3567], ["Al", "2a", 0.0547, 0, 0.5011], ["Al", "2a", 0.2295, 0, 0.8711], ["Al", "2a", 0.4187, 0, 0.6984], ["Si", "2a", 0.5313, 0, 0.2426], ["Si", "2a", 0.7576, 0, 0.1242]]}}, "notes_on_the_results": {"notes": ["DFT often gives a metal weak moments that the real one lacks, so this one's may not be real.", "It has no gap, as the valence and conduction bands overlap, by at least 0.68 eV."]}, "run_times": {"relaxation_and_ground_state": ["The learned potential PET-OMat, first guess at the structure, which DFT may not use (7 atoms): 7 s on 4 vCPUs (Intel Xeon).", "r²SCAN single point, 8 runs (7 atoms): from 10 s (480 k-points, light settings) to 23 s (960 k-points) on 4 vCPUs (AMD EPYC), summing to 2.1 min.", "r²SCAN single point, 22 runs: from 9 s (7 atoms, 480 k-points, spin-polarised, light settings) to 37 s (28 atoms, 200 k-points, spin-polarised, light settings) on 16 vCPUs (AMD EPYC), summing to 7.1 min.", "r²SCAN relaxation, 7 runs: from 10 s (7 atoms, 480 k-points, 5 steps) to 57 s (14 atoms, 216 k-points, spin-polarised, 6 steps) on 16 vCPUs (AMD EPYC), summing to 3.9 min.", "r²SCAN single point (14 atoms, 400 k-points, spin-polarised, light settings): 6.0 min on 16 vCPUs (AMD EPYC).", "r²SCAN single point with band energies, 3 runs (14 atoms, 462 k-points, spin-polarised): from 33 s (bands at 30 k-points) to 73 s (bands at 665 k-points) on 16 vCPUs (AMD EPYC), summing to 2.5 min.", "Together these used 5.3 vCPU-hours."]}}